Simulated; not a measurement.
{"formula": "FrNpS2", "space_group": "P6_3/mmc", "property": "relaxed structure and formation energy", "method": {"name": "r²SCAN+rVV10", "program": "dft", "known_error": "On compounds of Pa to Cm in our tests, with or without rVV10, it missed over 50 measured formation enthalpies by 0.07 to 0.08 eV per atom and 147 volumes by 2.2% on average."}, "notes": ["DFT took every step of the relaxation. No distortion of lower symmetry was looked for, except any that an order of spins or orbitals brings, so the crystal may be unstable against one.", "The hull is built from a list of measured and predicted phases of these elements, in the same method. Most of those were relaxed by a learned potential and then loosely by DFT, which in a few left the potential's cell as it was.", "Our list of phases has no other structure of this formula, so none was compared.", "Nearly all the compounds of Fr from which the hull is built are copies of like elements' compounds, so a missing competing phase is likelier than usual.", "A partly filled 5f shell has several states in r²SCAN, and a calculation can end in one that is up to 0.1 eV per atom above the lowest, with another gap and another ranking of the magnetic orders.", "The moments on neptunium are the spins alone, without the orbital moment, which opposes the spin and is usually as large or larger. The real moments on neptunium, and their order, may be quite different, or they may vanish.", "Francium and neptunium have no stable isotopes, so this crystal is radioactive.", "r²SCAN+rVV10 can choose the wrong magnetic order, or give one to a crystal that really has none."], "structure": {"cell": {"a": 4.2, "c": 16.307}, "sites": [["Fr", "2c", "1/3", "2/3", 0.25], ["Np", "2a", 0, 0, 0], ["S", "4f", "1/3", "2/3", 0.5906]], "relaxed_in": "r²SCAN+rVV10", "before_relaxation": {"source": "a guess, made by putting other elements into another crystal's structure, with its cell estimated from like compounds, by learned potentials and a fit to DFT's volumes", "space_group": "P6_3/mmc", "cell": {"a": 4.23, "c": 16.357}, "sites": [["Fr", "2c", "1/3", "2/3", 0.25], ["Np", "2a", 0, 0, 0], ["S", "4f", "1/3", "2/3", 0.5918]]}}, "values": {"formation_energy_eV_per_atom": -1.883, "energy_above_hull_meV_per_atom": 0, "band_gap_eV": 0.56, "gap_is_direct": false, "least_direct_gap_eV": 0.57, "density_g_per_cm3": 6.99, "volume_Å3_per_atom": 31.14, "magnetic_order": "antiferromagnetic", "kind_of_order_is_decided_in_this_method": true, "net_moment_μB_per_formula_unit": 0.0, "dimensions_of_bonding": 3, "is_polar": false, "nearest_neighbours_Å": {"Np–S": 2.84, "Fr–S": 3.56}, "neighbours": {"Fr": "6 S at 3.56 Å [distorted FrS₆ trigonal prism]", "Np": "6 S at 2.84 Å [NpS₆ octahedron, angles 85 to 95°]", "S": "3 Np at 2.84 Å and 3 Fr at 3.56 Å"}, "lowest_mixture_of_other_formulas": [{"formula": "Np2S3", "space_group": "Pnma", "share_of_atoms": 0.625, "formation_energy_eV_per_atom": -2.137, "structure_is_from": "the Materials Project"}, {"formula": "Fr2S", "space_group": "Pnma", "share_of_atoms": 0.375, "formation_energy_eV_per_atom": -1.187, "structure_is_by_analogy": true}], "energy_above_that_mixture_meV_per_atom": -102}, "notes_on_the_results": {"notes": ["Through its 6 S, Np shares edges with 6 Np. That count leaves out Fr.", "The formation energy is relative to bcc Fr (a calculated form, as the solid has never been made), α-Np and orthorhombic S₈.", "The relaxed crystal is itself among the listed phases, one built by analogy with a form of CsNpS₂.", "Its gap is called direct or indirect in the zone of the magnetic cell, which is twice as large as the crystal's primitive cell and folds its bands. r²SCAN puts the filled 5f levels of neptunium too high and the empty ones too low, so the real gap may be much wider than r²SCAN's. Spin–orbit coupling, which is left out, splits the 5f bands of neptunium, and may change the band gap markedly.", "Its bands and formation energy have no values with spin–orbit coupling, since the further runs for that didn't find the crystal's gap again, even without the coupling. In r²SCAN+rVV10 their gaps are 0.38 eV with it and 0.26 eV without it, on their own k-mesh."]}, "run_times": {"relaxation_and_ground_state": ["r²SCAN+rVV10 single point, 14 runs (spin-polarised): from 42 s (8 atoms, 72 k-points, light settings) to 2.9 min (16 atoms, 24 k-points, light settings) on 4 vCPUs (Intel Xeon), summing to 22 min.", "r²SCAN+rVV10 single point, 26 runs (spin-polarised): from 12 s (8 atoms, 432 k-points, light settings) to 24 min (16 atoms, 200 k-points) on 16 vCPUs, summing to 1.7 h.", "r²SCAN+rVV10 relaxation, 8 runs (spin-polarised): from 71 s (8 atoms, 243 k-points, 5 steps) to 20 min (16 atoms, 48 k-points, 5 steps) on 16 vCPUs, summing to 59 min.", "r²SCAN+rVV10 relaxation, with its SCF unconverged (16 atoms, 40 k-points, spin-polarised): 1.9 min on 16 vCPUs (AMD EPYC).", "r²SCAN+rVV10 single point with band energies, 3 runs (16 atoms, spin-polarised): from 2.0 min (24 k-points, bands at 11 k-points) to 11 min (40 k-points, bands at 8 k-points) on 16 vCPUs, summing to 22 min.", "r²SCAN+rVV10+SOC single point with band energies, 2 runs (16 atoms, 24 k-points): 54 min (bands at 11 k-points) and 1.7 h (with a search for the band edges over many further k-points) on 16 vCPUs (Intel Xeon).", "Together these used 93 vCPU-hours."]}}